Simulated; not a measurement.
{"formula": "CoI2", "space_group": "P-3m1", "property": "relaxed structure and ground state", "method": {"name": "PBE0", "program": "dft", "in_general": "The crystal is relaxed with density functional theory in a plane-wave PAW code, using PBE0, a hybrid functional with a quarter of exact exchange, with spin. DFT starts from a learned potential's guess (PET-MAD or PET-OMat) where that lies near the starting structure, and from the starting structure too where the guess goes far. A few collinear magnetic orders are tried wherever a moment survives, and the relaxation keeps the starting symmetry unless such an order lowers it. All this is at 0 K, for perfectly ordered crystals, without zero-point energy, spin–orbit coupling, a Hubbard U or long-range dispersion forces. Here r²SCAN relaxes each crystal first and searches its magnetic orders. PBE0 then relaxes it again on a coarser k-mesh, and its energy is corrected to the usual mesh by the change that r²SCAN shows between the two. In HSE06, where we tested it, that leaves an error of about 2 meV per atom in an insulator, and up to 20 in a metal. Where both functionals give a crystal no moments and a gap of over 0.15 eV, and r²SCAN shows that the coarser mesh displaces its structure, that is corrected in the same way.", "caveats": ["The hcp Co that was compared keeps the crystal's symmetry. In our tests in HSE06, a state of its d orbitals with lower symmetry lay up to 0.11 eV per atom below that, though still above fcc Co.", "Spin–orbit coupling, which is left out, may narrow this gap. In our tests on 207 iodides, pooled over methods from PBE and r²SCAN to hybrids and G₀W₀, it took 0.2 eV off the gap in the median, and up to 0.5."]}, "notes": ["The hcp Co that was compared keeps the crystal's symmetry. In our tests in HSE06, a state of its d orbitals with lower symmetry lay up to 0.11 eV per atom below that, though still above fcc Co."], "caution": "Some of these results are doubtful; see the notes after them.", "structure": {"cell": {"a": 4.061, "c": 7.424}, "sites": [["Co", "1a", 0, 0, 0], ["I", "2d", "1/3", "2/3", 0.2092]], "relaxed_in": "PBE0", "starting_structure": "a calculated one from the Materials Project", "before_relaxation": {"space_group": "P-3m1", "cell": {"a": 3.892, "c": 6.634}, "sites": [["Co", "1a", 0, 0, 0], ["I", "2d", "1/3", "2/3", 0.2228]]}}, "values": {"volume_Å3_per_atom": 35.34, "density_g_per_cm3": 4.9, "formation_energy_eV_per_atom": -0.616, "band_gap_eV": 3.5, "least_direct_gap_eV": 3.52, "magnetic_order": "antiferromagnetic", "net_spin_moment_μB_per_formula_unit": 0.0, "largest_atomic_spin_moment_μB": 2.65}, "measured": ["Measured at an unlisted temperature: a = 3.960 Å and c = 6.650 Å (Wyckoff, Crystal Structures, volume 1, 1963; COD 9009100). The relaxed volume is 17.4% larger. Only the cell is compared, since that entry's coordinates are uncertain."], "notes_on_the_results": {"notes": ["Relaxed CoI₂: space group P-3m1, 3 atoms in the primitive cell, 35.34 Å³ per atom, 4.90 g/cm³", "Neighbours: Co has 6 I at 2.81 Å [CoI₆ octahedron]. I has 3 Co at 2.81 Å.", "The strongest bonds, judged by their lengths, form layers, and the shortest contact between those is I–I at 4.91 Å.", "Formation energy: −0.616 eV per atom, from ferromagnetic fcc Co (space group Fm-3m; PBE0 puts this form 130 meV per atom lower than hcp Co) and solid I₂ (space group Cmce).", "Magnetism: antiferromagnetic, with no net moment. Spins are opposed in 1/3 of the Co–Co pairs at 4.06 Å. The spins form (012) layers 2.6 Å apart, two up and two down. The moments within atomic spheres, whose radii are about 0.4 of each atom's shortest bond and so grow with it, are Co ±2.65; I ±0.11 and ±0.04 μB. r²SCAN searched the magnetic orders from 23 collinear starts, and its best with opposed spins was then relaxed in PBE0, as were parallel spins. In PBE0 it lies 2.8 meV per Co below them, give or take 12 on these k-meshes, which is too little to rank them. So that difference isn't given as the energy between orders.", "This order strains the crystal by up to 0.2%, which is averaged out in the structure above.", "r²SCAN had relaxed the crystal to 32.63 Å³ per atom.", "Band gap (PBE0): 3.50 eV, indirect. The least direct gap is 3.52 eV. That is in the zone of the magnetic cell, which is 4 times as large as the crystal's primitive cell and folds its bands. Spin–orbit coupling, which is left out, may narrow this gap. In our tests on 207 iodides, pooled over methods from PBE and r²SCAN to hybrids and G₀W₀, it took 0.2 eV off the gap in the median, and up to 0.5. On this structure r²SCAN's gap is 1.09 eV, and its least direct gap is 1.14 eV."], "on_the_method": {"caveats": ["Its layers, chains or molecules are all but unbound in this functional, so its volume probably depends on where the relaxation stopped."]}}, "run_times": {"this_calculation": ["r²SCAN single point, 28 runs: from 3 s (3 atoms, 243 k-points, light settings) to 59 s (12 atoms, 12 k-points, spin-polarised) on 4 vCPUs, summing to 8.0 min.", "r²SCAN single point, 8 runs (12 atoms, spin-polarised): from 14 s (72 k-points, light settings) to 78 s (90 k-points) on 16 vCPUs, summing to 4.5 min.", "r²SCAN relaxation, 5 runs (spin-polarised): from 31 s (3 atoms, 450 k-points, 5 steps) to 2.4 min (6 atoms, 144 k-points, 10 steps) on 4 vCPUs, summing to 5.9 min.", "r²SCAN relaxation, 6 runs (spin-polarised): from 25 s (6 atoms, 288 k-points, 2 steps) to 8.8 min (12 atoms, 50 k-points, 12 steps) on 16 vCPUs, summing to 17 min.", "r²SCAN relaxation, with its SCF unconverged (12 atoms, 50 k-points, spin-polarised): 60 s on 16 vCPUs (AMD EPYC).", "PBE0 single point, 4 runs (spin-polarised): from 12 s (3 atoms, 4×4×4 k-mesh) to 7.6 min (12 atoms, 16 k-points) on 16 vCPUs, summing to 13 min.", "PBEsol+U single point, 4 runs (spin-polarised): from 2 s (3 atoms, 36 k-points) to 15 s (12 atoms, 8 k-points) on 4 vCPUs (AMD EPYC), summing to 28 s.", "PBEsol+U search for the lowest filling of the orbitals, 2 runs (spin-polarised, light settings): 4 s (3 atoms, 36 k-points) and 31 s (12 atoms, 8 k-points) on 4 vCPUs (AMD EPYC).", "PBE0 relaxation, 4 runs (spin-polarised): from 75 s (3 atoms, 75 k-points, 4 steps) to 68 min (12 atoms, 16 k-points, 10 steps) on 16 vCPUs (Intel Xeon), summing to 99 min.", "r²SCAN single point with band energies, 3 runs (12 atoms, 90 k-points, spin-polarised): from 40 s (bands at 31 k-points) to 61 s (bands at 10 k-points) on 16 vCPUs, summing to 2.6 min.", "PBE0 single point with band energies (12 atoms, 20 k-points, bands at 5 k-points, spin-polarised): 5.2 min on 16 vCPUs (AMD EPYC).", "Together these used 39 vCPU-hours."]}}